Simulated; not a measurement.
{"material": "amorphous PScO₄ on GaN", "family": "amorphous insulators on GaN and silicon carbide", "design": {"channel": "GaN", "host": "P", "guest": "Sc", "share": 0.5, "nitrogen": 0}, "what": "one periodic stack of amorphous PScO₄ and GaN(0001), with two interfaces", "formula": "Ga120Sc19H18N120O85P19", "method": "Quenched from the melt with the learned potential PET-MAD, and partly relaxed in r²SCAN with the channel's inner planes held. The barriers use this stack's line-up, HSE06 edges for the channel, and dielectric-dependent PBE0 edges for the vibrating glass. The channel is two mirrored halves, whose backs are capped with hydrogen and face each other across a gap.", "check_against_measurements": {"summary": "Barriers for holes were compared with 18 photoemission values from three groups, mostly of simple oxides on GaN. A change of insulator within one group's values was 0.63 eV off, against 1.03 eV for predicting no change, but among the metal oxides alone it was hardly better than predicting no change. Barriers for electrons failed the same check (1.6 eV off, no better than no change), and oxynitrides, the interface's own dipole and the other properties are unchecked.", "properties": {"barrier for holes": {"bar": "missed, with an error in a change of 0.63 eV, where 0.5 was allowed and predicting no change gives 1.03", "least_change_taken_as_resolved": "0.65 eV"}}, "failed": {"barrier for electrons": "an error in a change of 1.63 eV, against a bar of 0.50 and 1.60 for predicting no change"}}, "known_limit": "Against 12 measured cases on GaN and SiC, ten of this method's conduction edges were within about 0.8 eV, as often high as low. MgO's was about 3 eV too low, and that of an oxide of Al and Ti 1.5 eV too high. So a change in the barrier for electrons between insulators was no better than predicting none.", "caveats": ["By our own rule, a cell is partly crystallised if its cations' strongest Bragg peak is over half a perfect crystal's. Glassy ones have 0.15 to 0.4 of it, and some lie between.", "The hybrid's gaps of these glasses can miss those of real films by about 2 eV either way. Silica's is 9.9 eV against a measured 8.9 (Afanas'ev and Stesmans, 2000), and MgO's barriers on GaN are 2.3 eV for holes and 0.1 for electrons, against a measured 1.2 and 2.8 (Supardan and colleagues, 2019)."], "quench_ps": 13.8, "partly_crystallised": false, "strongest_bragg_peak_of_the_cations": 0.184, "barriers_ev": {"electrons": 4.397, "holes": 0.657}, "r2scan_gap_at_one_k_point_ev": 1.7, "largest_force_left_ev_angstrom": 0.134, "structure_from_learned_potential": {"lattice_angstrom": [[9.567, 5.524, 0.0], [-9.567, 5.524, 0.0], [0.0, 0.0, 47.402]], "sites_fractional": [["Ga", 0.0026, 0.5072, 0.5913], ["Ga", 0.1723, 0.8327, 0.5887], ["Ga", 0.9868, 0.9841, 0.5915], ["Ga", 0.1615, 0.3321, 0.5913], ["Ga", 0.3382, 0.6688, 0.5899], ["Ga", 0.3259, 0.1641, 0.592], ["Ga", 0.4932, 0.4953, 0.5904], ["Ga", 0.6704, 0.8338, 0.5934], ["Ga", 0.5011, 0.9986, 0.591], ["Ga", 0.666, 0.3449, 0.5929], ["Ga", 0.8375, 0.6847, 0.5908], ["Ga", 0.8367, 0.1678, 0.5917], ["N", 0.171, 0.6658, 0.577], ["N", 0.3367, 0.0036, 0.5786], ["N", 0.1564, 0.1602, 0.5795], ["N", 0.3281, 0.4962, 0.5782], ["N", 0.5052, 0.8354, 0.577], ["N", 0.4942, 0.3282, 0.5782], ["N", 0.6603, 0.6633, 0.5786], ["N", 0.83, 0.0006, 0.5778], ["N", 0.6692, 0.1742, 0.5815], ["N", 0.8352, 0.5101, 0.5796], ["N", 0.0101, 0.8349, 0.5756], ["N", 0.9972, 0.3379, 0.5785], ["Ga", 0.1673, 0.6662, 0.5363], ["Ga", 0.334, 0.0009, 0.5369], ["Ga", 0.165, 0.1653, 0.5375], ["Ga", 0.3326, 0.4995, 0.5368], ["Ga", 0.5014, 0.8337, 0.5367], ["Ga", 0.4993, 0.3322, 0.537], ["Ga", 0.6657, 0.6668, 0.5371], ["Ga", 0.8324, 0.9995, 0.5369], ["Ga", 0.6673, 0.168, 0.538], ["Ga", 0.8338, 0.5016, 0.5375], ["Ga", 0.0011, 0.8337, 0.5356], ["Ga", 0.9996, 0.334, 0.5371], ["N", 0.0, 0.5, 0.5236], ["N", 0.1667, 0.8333, 0.5236], ["N", 0.0, 0.0, 0.5236], ["N", 0.1667, 0.3333, 0.5236], ["N", 0.3333, 0.6667, 0.5236], ["N", 0.3333, 0.1667, 0.5236], ["N", 0.5, 0.5, 0.5236], ["N", 0.6667, 0.8333, 0.5236], ["N", 0.5, 0.0, 0.5236], ["N", 0.6667, 0.3333, 0.5236], ["N", 0.8333, 0.6667, 0.5236], ["N", 0.8333, 0.1667, 0.5236], ["Ga", 0.0, 0.5, 0.4823], ["Ga", 0.1667, 0.8333, 0.4823], ["Ga", 0.0, 0.0, 0.4823], ["Ga", 0.1667, 0.3333, 0.4823], ["Ga", 0.3333, 0.6667, 0.4823], ["Ga", 0.3333, 0.1667, 0.4823], ["Ga", 0.5, 0.5, 0.4823], ["Ga", 0.6667, 0.8333, 0.4823], ["Ga", 0.5, 0.0, 0.4823], ["Ga", 0.6667, 0.3333, 0.4823], ["Ga", 0.8333, 0.6667, 0.4823], ["Ga", 0.8333, 0.1667, 0.4823], ["N", 0.1667, 0.6667, 0.4688], ["N", 0.3333, 1.0, 0.4688], ["N", 0.1667, 0.1667, 0.4688], ["N", 0.3333, 0.5, 0.4688], ["N", 0.5, 0.8333, 0.4688], ["N", 0.5, 0.3333, 0.4688], ["N", 0.6667, 0.6667, 0.4688], ["N", 0.8333, 1.0, 0.4688], ["N", 0.6667, 0.1667, 0.4688], ["N", 0.8333, 0.5, 0.4688], ["N", 0.0, 0.8333, 0.4688], ["N", 1.0, 0.3333, 0.4688], ["Ga", 0.1667, 0.6667, 0.4275], ["Ga", 0.3333, 1.0, 0.4275], ["Ga", 0.1667, 0.1667, 0.4275], ["Ga", 0.3333, 0.5, 0.4275], ["Ga", 0.5, 0.8333, 0.4275], ["Ga", 0.5, 0.3333, 0.4275], ["Ga", 0.6667, 0.6667, 0.4275], ["Ga", 0.8333, 1.0, 0.4275], ["Ga", 0.6667, 0.1667, 0.4275], ["Ga", 0.8333, 0.5, 0.4275], ["Ga", 0.0, 0.8333, 0.4275], ["Ga", 1.0, 0.3333, 0.4275], ["N", 0.0, 0.5, 0.414], ["N", 0.1667, 0.8333, 0.414], ["N", 0.0, 0.0, 0.414], ["N", 0.1667, 0.3333, 0.414], ["N", 0.3333, 0.6667, 0.414], ["N", 0.3333, 0.1667, 0.414], ["N", 0.5, 0.5, 0.414], ["N", 0.6667, 0.8333, 0.414], ["N", 0.5, 0.0, 0.414], ["N", 0.6667, 0.3333, 0.414], ["N", 0.8333, 0.6667, 0.414], ["N", 0.8333, 0.1667, 0.414], ["Ga", 0.0, 0.5, 0.3727], ["Ga", 0.1667, 0.8333, 0.3727], ["Ga", 0.0, 0.0, 0.3727], ["Ga", 0.1667, 0.3333, 0.3727], ["Ga", 0.3333, 0.6667, 0.3727], ["Ga", 0.3333, 0.1667, 0.3727], ["Ga", 0.5, 0.5, 0.3727], ["Ga", 0.6667, 0.8333, 0.3727], ["Ga", 0.5, 0.0, 0.3727], ["Ga", 0.6667, 0.3333, 0.3727], ["Ga", 0.8333, 0.6667, 0.3727], ["Ga", 0.8333, 0.1667, 0.3727], ["N", 0.1667, 0.6667, 0.3592], ["N", 0.3333, 1.0, 0.3592], ["N", 0.1667, 0.1667, 0.3592], ["N", 0.3333, 0.5, 0.3592], ["N", 0.5, 0.8333, 0.3592], ["N", 0.5, 0.3333, 0.3592], ["N", 0.6667, 0.6667, 0.3592], ["N", 0.8333, 1.0, 0.3592], ["N", 0.6667, 0.1667, 0.3592], ["N", 0.8333, 0.5, 0.3592], ["N", 0.0, 0.8333, 0.3592], ["N", 1.0, 0.3333, 0.3592], ["H", 0.3333, 1.0, 0.3377], ["H", 0.1667, 0.1667, 0.3377], ["H", 0.3333, 0.5, 0.3377], ["H", 0.5, 0.8333, 0.3377], ["H", 0.6667, 0.6667, 0.3377], ["H", 0.6667, 0.1667, 0.3377], ["H", 0.8333, 0.5, 0.3377], ["H", 0.0, 0.8333, 0.3377], ["H", 1.0, 0.3333, 0.3377], ["Ga", 0.0036, 0.5037, 0.9992], ["Ga", 0.1671, 0.8339, 0.9988], ["Ga", 0.0008, 0.9968, 0.0022], ["Ga", 0.1662, 0.3323, 0.0067], ["Ga", 0.331, 0.662, 0.9995], ["Ga", 0.339, 0.1688, 0.9962], ["Ga", 0.5021, 0.5033, 0.0026], ["Ga", 0.6708, 0.8345, 0.9998], ["Ga", 0.4954, 0.9955, 0.9971], ["Ga", 0.6713, 0.3342, 0.0013], ["Ga", 0.8338, 0.663, 0.001], ["Ga", 0.8356, 0.1625, 0.9993], ["N", 0.1708, 0.6696, 0.0134], ["N", 0.3323, 0.0023, 0.0129], ["N", 0.1708, 0.1665, 0.0127], ["N", 0.3325, 0.4978, 0.0153], ["N", 0.5003, 0.8293, 0.0119], ["N", 0.5018, 0.3342, 0.0127], ["N", 0.6709, 0.6692, 0.0141], ["N", 0.8347, 0.9994, 0.015], ["N", 0.6671, 0.1625, 0.0117], ["N", 0.8372, 0.4996, 0.0147], ["N", 0.9996, 0.8297, 0.0138], ["N", 0.9989, 0.3332, 0.013], ["Ga", 0.1675, 0.6677, 0.0544], ["Ga", 0.3332, 0.0002, 0.0538], ["Ga", 0.1682, 0.1652, 0.0551], ["Ga", 0.3343, 0.5015, 0.0562], ["Ga", 0.5001, 0.8332, 0.0538], ["Ga", 0.4996, 0.3324, 0.0544], ["Ga", 0.6683, 0.6682, 0.0551], ["Ga", 0.833, 0.9998, 0.0553], ["Ga", 0.6661, 0.165, 0.0539], ["Ga", 0.8341, 0.5002, 0.0552], ["Ga", 0.0003, 0.8321, 0.0549], ["Ga", 0.9979, 0.3335, 0.0552], ["N", 0.0, 0.5, 0.0683], ["N", 0.1667, 0.8333, 0.0683], ["N", 0.0, 0.0, 0.0683], ["N", 0.1667, 0.3333, 0.0683], ["N", 0.3333, 0.6667, 0.0683], ["N", 0.3333, 0.1667, 0.0683], ["N", 0.5, 0.5, 0.0683], ["N", 0.6667, 0.8333, 0.0683], ["N", 0.5, 0.0, 0.0683], ["N", 0.6667, 0.3333, 0.0683], ["N", 0.8333, 0.6667, 0.0683], ["N", 0.8333, 0.1667, 0.0683], ["Ga", 0.0, 0.5, 0.1096], ["Ga", 0.1667, 0.8333, 0.1096], ["Ga", 0.0, 0.0, 0.1096], ["Ga", 0.1667, 0.3333, 0.1096], ["Ga", 0.3333, 0.6667, 0.1096], ["Ga", 0.3333, 0.1667, 0.1096], ["Ga", 0.5, 0.5, 0.1096], ["Ga", 0.6667, 0.8333, 0.1096], ["Ga", 0.5, 0.0, 0.1096], ["Ga", 0.6667, 0.3333, 0.1096], ["Ga", 0.8333, 0.6667, 0.1096], ["Ga", 0.8333, 0.1667, 0.1096], ["N", 0.1667, 0.6667, 0.1231], ["N", 0.3333, 1.0, 0.1231], ["N", 0.1667, 0.1667, 0.1231], ["N", 0.3333, 0.5, 0.1231], ["N", 0.5, 0.8333, 0.1231], ["N", 0.5, 0.3333, 0.1231], ["N", 0.6667, 0.6667, 0.1231], ["N", 0.8333, 1.0, 0.1231], ["N", 0.6667, 0.1667, 0.1231], ["N", 0.8333, 0.5, 0.1231], ["N", 0.0, 0.8333, 0.1231], ["N", 1.0, 0.3333, 0.1231], ["Ga", 0.1667, 0.6667, 0.1644], ["Ga", 0.3333, 1.0, 0.1644], ["Ga", 0.1667, 0.1667, 0.1644], ["Ga", 0.3333, 0.5, 0.1644], ["Ga", 0.5, 0.8333, 0.1644], ["Ga", 0.5, 0.3333, 0.1644], ["Ga", 0.6667, 0.6667, 0.1644], ["Ga", 0.8333, 1.0, 0.1644], ["Ga", 0.6667, 0.1667, 0.1644], ["Ga", 0.8333, 0.5, 0.1644], ["Ga", 0.0, 0.8333, 0.1644], ["Ga", 1.0, 0.3333, 0.1644], ["N", 0.0, 0.5, 0.1779], ["N", 0.1667, 0.8333, 0.1779], ["N", 0.0, 0.0, 0.1779], ["N", 0.1667, 0.3333, 0.1779], ["N", 0.3333, 0.6667, 0.1779], ["N", 0.3333, 0.1667, 0.1779], ["N", 0.5, 0.5, 0.1779], ["N", 0.6667, 0.8333, 0.1779], ["N", 0.5, 0.0, 0.1779], ["N", 0.6667, 0.3333, 0.1779], ["N", 0.8333, 0.6667, 0.1779], ["N", 0.8333, 0.1667, 0.1779], ["Ga", 0.0, 0.5, 0.2192], ["Ga", 0.1667, 0.8333, 0.2192], ["Ga", 0.0, 0.0, 0.2192], ["Ga", 0.1667, 0.3333, 0.2192], ["Ga", 0.3333, 0.6667, 0.2192], ["Ga", 0.3333, 0.1667, 0.2192], ["Ga", 0.5, 0.5, 0.2192], ["Ga", 0.6667, 0.8333, 0.2192], ["Ga", 0.5, 0.0, 0.2192], ["Ga", 0.6667, 0.3333, 0.2192], ["Ga", 0.8333, 0.6667, 0.2192], ["Ga", 0.8333, 0.1667, 0.2192], ["N", 0.1667, 0.6667, 0.2327], ["N", 0.3333, 1.0, 0.2327], ["N", 0.1667, 0.1667, 0.2327], ["N", 0.3333, 0.5, 0.2327], ["N", 0.5, 0.8333, 0.2327], ["N", 0.5, 0.3333, 0.2327], ["N", 0.6667, 0.6667, 0.2327], ["N", 0.8333, 1.0, 0.2327], ["N", 0.6667, 0.1667, 0.2327], ["N", 0.8333, 0.5, 0.2327], ["N", 0.0, 0.8333, 0.2327], ["N", 1.0, 0.3333, 0.2327], ["H", 0.3333, 1.0, 0.2542], ["H", 0.1667, 0.1667, 0.2542], ["H", 0.3333, 0.5, 0.2542], ["H", 0.5, 0.8333, 0.2542], ["H", 0.6667, 0.6667, 0.2542], ["H", 0.6667, 0.1667, 0.2542], ["H", 0.8333, 0.5, 0.2542], ["H", 0.0, 0.8333, 0.2542], ["H", 1.0, 0.3333, 0.2542], ["O", 0.4266, 0.72, 0.7551], ["O", 0.1674, 0.8082, 0.6277], ["Sc", 0.5925, 0.4956, 0.8359], ["O", 0.0339, 0.2683, 0.7351], ["O", 0.6779, 0.5462, 0.7984], ["Sc", 0.3015, 0.8057, 0.7536], ["P", 0.0337, 0.5731, 0.7919], ["O", 0.6076, 0.753, 0.8771], ["O", 0.1867, 0.6684, 0.7234], ["O", 0.2994, 0.0917, 0.9024], ["Sc", 0.6925, 0.4173, 0.8861], ["O", 0.2785, 0.9623, 0.7698], ["O", 0.0745, 0.0144, 0.7992], ["O", 0.0427, 0.6163, 0.8832], ["Sc", 0.8413, 0.8013, 0.6594], ["Sc", 0.0442, 0.6571, 0.9354], ["P", 0.9309, 0.9324, 0.7275], ["P", 0.208, 0.1151, 0.6572], ["O", 0.8584, 0.9823, 0.9194], ["O", 0.1919, 0.5026, 0.6866], ["O", 0.6721, 0.4137, 0.6299], ["O", 0.7145, 0.877, 0.961], ["O", 0.1722, 0.3501, 0.8242], ["O", 0.2876, 0.647, 0.8769], ["O", 0.892, 0.809, 0.7467], ["O", 0.6161, 0.3233, 0.8414], ["P", 0.0129, 0.2067, 0.6463], ["O", 0.3366, 0.2239, 0.7634], ["Sc", 0.9698, 0.6966, 0.8489], ["O", 0.6759, 0.6156, 0.6575], ["O", 0.9965, 0.4477, 0.8105], ["O", 0.422, 0.5478, 0.8358], ["Sc", 0.8266, 0.6333, 0.7707], ["O", 0.7129, 0.4753, 0.7444], ["P", 0.4884, 0.8244, 0.6414], ["O", 0.863, 0.8335, 0.6171], ["O", 0.2045, 0.0918, 0.842], ["O", 0.0204, 0.5237, 0.9618], ["O", 0.4791, 0.9517, 0.6291], ["O", 0.4437, 0.089, 0.8241], ["O", 0.1862, 0.6665, 0.7852], ["P", 0.3204, 0.4338, 0.8149], ["O", 0.2146, 0.8234, 0.8592], ["Sc", 0.4386, 0.5827, 0.8811], ["P", 0.5892, 0.4676, 0.6468], ["P", 0.2032, 0.717, 0.8824], ["O", 0.8734, 0.8854, 0.6975], ["O", 0.3452, 0.9405, 0.7181], ["O", 0.4758, 0.6806, 0.924], ["O", 0.9189, 0.1686, 0.7815], ["Sc", 0.3145, 0.9841, 0.9386], ["O", 0.7762, 0.5796, 0.8596], ["O", 0.3276, 0.4272, 0.9273], ["O", 0.4951, 0.4204, 0.8793], ["Sc", 0.2857, 0.0734, 0.7356], ["O", 0.4652, 0.2429, 0.7176], ["O", 0.4705, 0.4604, 0.6288], ["O", 0.1341, 0.3267, 0.6302], ["O", 0.3079, 0.4736, 0.7338], ["P", 0.8617, 0.002, 0.9509], ["O", 0.505, 0.56, 0.966], ["O", 0.536, 0.5685, 0.7572], ["O", 0.873, 0.1404, 0.9615], ["O", 0.8172, 0.6318, 0.9615], ["P", 0.0653, 0.682, 0.6455], ["Sc", 0.3507, 0.9308, 0.6786], ["P", 0.402, 0.5723, 0.7566], ["Sc", 0.3318, 0.0375, 0.8644], ["O", 0.9716, 0.8728, 0.8444], ["O", 0.5115, 0.0485, 0.8748], ["O", 0.7, 0.3647, 0.9631], ["O", 0.4682, 0.8306, 0.6726], ["O", 0.7176, 0.1785, 0.8222], ["O", 0.2366, 0.7905, 0.9119], ["O", 0.7849, 0.1982, 0.7419], ["Sc", 0.2914, 0.1072, 0.7978], ["O", 0.1593, 0.6994, 0.6723], ["O", 0.3206, 0.5073, 0.7861], ["O", 0.5665, 0.2278, 0.9122], ["O", 0.7545, 0.2657, 0.8819], ["O", 0.9431, 0.6942, 0.6554], ["O", 0.4534, 0.9701, 0.9604], ["Sc", 0.5364, 0.3868, 0.7681], ["O", 0.9471, 0.5297, 0.764], ["O", 0.8404, 0.5122, 0.9205], ["O", 0.399, 0.3509, 0.8101], ["O", 0.3017, 0.1567, 0.631], ["P", 0.1235, 0.581, 0.6978], ["O", 0.8753, 0.1495, 0.6299], ["Sc", 0.9365, 0.2435, 0.8198], ["O", 0.0215, 0.5435, 0.6305], ["P", 0.5993, 0.2107, 0.8193], ["O", 0.0872, 0.0358, 0.7264], ["O", 0.1882, 0.982, 0.6702], ["O", 0.247, 0.2316, 0.6781], ["P", 0.0485, 0.0192, 0.8309], ["O", 0.6099, 0.471, 0.9283], ["O", 0.296, 0.589, 0.9624], ["P", 0.7374, 0.4921, 0.9446], ["Sc", 0.8202, 0.391, 0.73], ["O", 0.5244, 0.3755, 0.6733], ["O", 0.9685, 0.0946, 0.8378], ["O", 0.0014, 0.2312, 0.6766], ["P", 0.5465, 0.2614, 0.6907], ["O", 0.0515, 0.0781, 0.6444], ["O", 0.9669, 0.4961, 0.6996], ["O", 0.9821, 0.9874, 0.9635], ["O", 0.3461, 0.1731, 0.9575], ["P", 0.6257, 0.1447, 0.8957], ["Sc", 0.41, 0.2869, 0.9185], ["P", 0.899, 0.1667, 0.75], ["O", 0.1434, 0.8336, 0.9602], ["P", 0.3985, 0.5612, 0.9452], ["O", 0.6311, 0.8389, 0.6326], ["Sc", 0.6489, 0.8657, 0.9103], ["Sc", 0.1777, 0.3331, 0.7055], ["O", 0.8531, 0.0123, 0.739], ["O", 0.369, 0.6877, 0.6285], ["O", 0.9762, 0.663, 0.8064], ["O", 0.7, 0.3204, 0.6947], ["O", 0.6533, 0.0483, 0.9139], ["O", 0.4843, 0.133, 0.6719], ["O", 0.5925, 0.2597, 0.7893]]}, "structure_after_r2scan": {"lattice_angstrom": [[9.567, 5.524, 0.0], [-9.567, 5.524, 0.0], [0.0, 0.0, 47.402]], "sites_fractional": [["Ga", 0.0021, 0.5067, 0.5917], ["Ga", 0.1712, 0.8319, 0.5894], ["Ga", 0.9864, 0.9835, 0.5928], ["Ga", 0.1608, 0.3319, 0.592], ["Ga", 0.3376, 0.6684, 0.5903], ["Ga", 0.3252, 0.1637, 0.5925], ["Ga", 0.4929, 0.4946, 0.591], ["Ga", 0.669, 0.8333, 0.5937], ["Ga", 0.5003, 0.9983, 0.5913], ["Ga", 0.6655, 0.3445, 0.5933], ["Ga", 0.8369, 0.6846, 0.5914], ["Ga", 0.8363, 0.1671, 0.592], ["N", 0.1707, 0.6656, 0.5772], ["N", 0.3356, 0.0029, 0.5787], ["N", 0.156, 0.1604, 0.5797], ["N", 0.328, 0.4958, 0.5784], ["N", 0.5044, 0.8352, 0.577], ["N", 0.4937, 0.3277, 0.5783], ["N", 0.6597, 0.663, 0.5787], ["N", 0.8299, 0.9995, 0.578], ["N", 0.6689, 0.1739, 0.5814], ["N", 0.8347, 0.5097, 0.5797], ["N", 0.0096, 0.8351, 0.5759], ["N", 0.9969, 0.3377, 0.5786], ["Ga", 0.1672, 0.6663, 0.5366], ["Ga", 0.3338, 0.0008, 0.5372], ["Ga", 0.1646, 0.1651, 0.5379], ["Ga", 0.3324, 0.4994, 0.5371], ["Ga", 0.5013, 0.8336, 0.5368], ["Ga", 0.4991, 0.3321, 0.5373], ["Ga", 0.6656, 0.6668, 0.5374], ["Ga", 0.8325, 0.9993, 0.5372], ["Ga", 0.6672, 0.168, 0.5382], ["Ga", 0.8338, 0.5019, 0.5378], ["Ga", 0.0013, 0.8339, 0.536], ["Ga", 0.9997, 0.3341, 0.5373], ["N", 0.0, 0.5, 0.5236], ["N", 0.1667, 0.8333, 0.5236], ["N", 0.0, 0.0, 0.5236], ["N", 0.1667, 0.3333, 0.5236], ["N", 0.3333, 0.6667, 0.5236], ["N", 0.3333, 0.1667, 0.5236], ["N", 0.5, 0.5, 0.5236], ["N", 0.6667, 0.8333, 0.5236], ["N", 0.5, 0.0, 0.5236], ["N", 0.6667, 0.3333, 0.5236], ["N", 0.8333, 0.6667, 0.5236], ["N", 0.8333, 0.1667, 0.5236], ["Ga", 0.0, 0.5, 0.4823], ["Ga", 0.1667, 0.8333, 0.4823], ["Ga", 0.0, 0.0, 0.4823], ["Ga", 0.1667, 0.3333, 0.4823], ["Ga", 0.3333, 0.6667, 0.4823], ["Ga", 0.3333, 0.1667, 0.4823], ["Ga", 0.5, 0.5, 0.4823], ["Ga", 0.6667, 0.8333, 0.4823], ["Ga", 0.5, 0.0, 0.4823], ["Ga", 0.6667, 0.3333, 0.4823], ["Ga", 0.8333, 0.6667, 0.4823], ["Ga", 0.8333, 0.1667, 0.4823], ["N", 0.1667, 0.6667, 0.4688], ["N", 0.3333, 1.0, 0.4688], ["N", 0.1667, 0.1667, 0.4688], ["N", 0.3333, 0.5, 0.4688], ["N", 0.5, 0.8333, 0.4688], ["N", 0.5, 0.3333, 0.4688], ["N", 0.6667, 0.6667, 0.4688], ["N", 0.8333, 1.0, 0.4688], ["N", 0.6667, 0.1667, 0.4688], ["N", 0.8333, 0.5, 0.4688], ["N", 0.0, 0.8333, 0.4688], ["N", 1.0, 0.3333, 0.4688], ["Ga", 0.1667, 0.6667, 0.4275], ["Ga", 0.3333, 1.0, 0.4275], ["Ga", 0.1667, 0.1667, 0.4275], ["Ga", 0.3333, 0.5, 0.4275], ["Ga", 0.5, 0.8333, 0.4275], ["Ga", 0.5, 0.3333, 0.4275], ["Ga", 0.6667, 0.6667, 0.4275], ["Ga", 0.8333, 1.0, 0.4275], ["Ga", 0.6667, 0.1667, 0.4275], ["Ga", 0.8333, 0.5, 0.4275], ["Ga", 0.0, 0.8333, 0.4275], ["Ga", 1.0, 0.3333, 0.4275], ["N", 0.0, 0.5, 0.414], ["N", 0.1667, 0.8333, 0.414], ["N", 0.0, 0.0, 0.414], ["N", 0.1667, 0.3333, 0.414], ["N", 0.3333, 0.6667, 0.414], ["N", 0.3333, 0.1667, 0.414], ["N", 0.5, 0.5, 0.414], ["N", 0.6667, 0.8333, 0.414], ["N", 0.5, 0.0, 0.414], ["N", 0.6667, 0.3333, 0.414], ["N", 0.8333, 0.6667, 0.414], ["N", 0.8333, 0.1667, 0.414], ["Ga", 0.0, 0.5, 0.3727], ["Ga", 0.1667, 0.8333, 0.3727], ["Ga", 0.0, 0.0, 0.3727], ["Ga", 0.1667, 0.3333, 0.3727], ["Ga", 0.3333, 0.6667, 0.3727], ["Ga", 0.3333, 0.1667, 0.3727], ["Ga", 0.5, 0.5, 0.3727], ["Ga", 0.6667, 0.8333, 0.3727], ["Ga", 0.5, 0.0, 0.3727], ["Ga", 0.6667, 0.3333, 0.3727], ["Ga", 0.8333, 0.6667, 0.3727], ["Ga", 0.8333, 0.1667, 0.3727], ["N", 0.1667, 0.6667, 0.3592], ["N", 0.3333, 1.0, 0.3592], ["N", 0.1667, 0.1667, 0.3592], ["N", 0.3333, 0.5, 0.3592], ["N", 0.5, 0.8333, 0.3592], ["N", 0.5, 0.3333, 0.3592], ["N", 0.6667, 0.6667, 0.3592], ["N", 0.8333, 1.0, 0.3592], ["N", 0.6667, 0.1667, 0.3592], ["N", 0.8333, 0.5, 0.3592], ["N", 0.0, 0.8333, 0.3592], ["N", 1.0, 0.3333, 0.3592], ["H", 0.3333, 1.0, 0.3377], ["H", 0.1667, 0.1667, 0.3377], ["H", 0.3333, 0.5, 0.3377], ["H", 0.5, 0.8333, 0.3377], ["H", 0.6667, 0.6667, 0.3377], ["H", 0.6667, 0.1667, 0.3377], ["H", 0.8333, 0.5, 0.3377], ["H", 0.0, 0.8333, 0.3377], ["H", 1.0, 0.3333, 0.3377], ["Ga", 0.003, 0.5042, 0.9992], ["Ga", 0.1669, 0.834, 0.9983], ["Ga", 0.0005, 0.9973, 0.0021], ["Ga", 0.1659, 0.3329, 0.0063], ["Ga", 0.3304, 0.6625, 0.9993], ["Ga", 0.3388, 0.1687, 0.9963], ["Ga", 0.5015, 0.5043, 0.0024], ["Ga", 0.6707, 0.8352, 0.9997], ["Ga", 0.4952, 0.9963, 0.9972], ["Ga", 0.6716, 0.3356, 0.0011], ["Ga", 0.833, 0.6634, 0.0012], ["Ga", 0.8354, 0.1632, 0.9992], ["N", 0.1707, 0.67, 0.0134], ["N", 0.3317, 0.0023, 0.013], ["N", 0.1704, 0.167, 0.0128], ["N", 0.332, 0.4984, 0.0153], ["N", 0.5002, 0.8296, 0.0119], ["N", 0.502, 0.3355, 0.0127], ["N", 0.6701, 0.6699, 0.0142], ["N", 0.8346, 1.0, 0.0151], ["N", 0.6674, 0.164, 0.0118], ["N", 0.8371, 0.5006, 0.0149], ["N", 0.9994, 0.8303, 0.0137], ["N", 0.9986, 0.3334, 0.0131], ["Ga", 0.1675, 0.668, 0.0542], ["Ga", 0.3329, 0.0001, 0.0537], ["Ga", 0.1682, 0.1654, 0.0549], ["Ga", 0.3342, 0.5014, 0.056], ["Ga", 0.5, 0.8332, 0.0536], ["Ga", 0.4996, 0.3326, 0.0542], ["Ga", 0.6681, 0.6683, 0.055], ["Ga", 0.8329, 0.9998, 0.0552], ["Ga", 0.666, 0.1652, 0.0537], ["Ga", 0.8341, 0.5004, 0.0551], ["Ga", 0.0004, 0.8321, 0.0546], ["Ga", 0.9979, 0.3335, 0.055], ["N", 0.0, 0.5, 0.0683], ["N", 0.1667, 0.8333, 0.0683], ["N", 0.0, 0.0, 0.0683], ["N", 0.1667, 0.3333, 0.0683], ["N", 0.3333, 0.6667, 0.0683], ["N", 0.3333, 0.1667, 0.0683], ["N", 0.5, 0.5, 0.0683], ["N", 0.6667, 0.8333, 0.0683], ["N", 0.5, 0.0, 0.0683], ["N", 0.6667, 0.3333, 0.0683], ["N", 0.8333, 0.6667, 0.0683], ["N", 0.8333, 0.1667, 0.0683], ["Ga", 0.0, 0.5, 0.1096], ["Ga", 0.1667, 0.8333, 0.1096], ["Ga", 0.0, 0.0, 0.1096], ["Ga", 0.1667, 0.3333, 0.1096], ["Ga", 0.3333, 0.6667, 0.1096], ["Ga", 0.3333, 0.1667, 0.1096], ["Ga", 0.5, 0.5, 0.1096], ["Ga", 0.6667, 0.8333, 0.1096], ["Ga", 0.5, 0.0, 0.1096], ["Ga", 0.6667, 0.3333, 0.1096], ["Ga", 0.8333, 0.6667, 0.1096], ["Ga", 0.8333, 0.1667, 0.1096], ["N", 0.1667, 0.6667, 0.1231], ["N", 0.3333, 1.0, 0.1231], ["N", 0.1667, 0.1667, 0.1231], ["N", 0.3333, 0.5, 0.1231], ["N", 0.5, 0.8333, 0.1231], ["N", 0.5, 0.3333, 0.1231], ["N", 0.6667, 0.6667, 0.1231], ["N", 0.8333, 1.0, 0.1231], ["N", 0.6667, 0.1667, 0.1231], ["N", 0.8333, 0.5, 0.1231], ["N", 0.0, 0.8333, 0.1231], ["N", 1.0, 0.3333, 0.1231], ["Ga", 0.1667, 0.6667, 0.1644], ["Ga", 0.3333, 1.0, 0.1644], ["Ga", 0.1667, 0.1667, 0.1644], ["Ga", 0.3333, 0.5, 0.1644], ["Ga", 0.5, 0.8333, 0.1644], ["Ga", 0.5, 0.3333, 0.1644], ["Ga", 0.6667, 0.6667, 0.1644], ["Ga", 0.8333, 1.0, 0.1644], ["Ga", 0.6667, 0.1667, 0.1644], ["Ga", 0.8333, 0.5, 0.1644], ["Ga", 0.0, 0.8333, 0.1644], ["Ga", 1.0, 0.3333, 0.1644], ["N", 0.0, 0.5, 0.1779], ["N", 0.1667, 0.8333, 0.1779], ["N", 0.0, 0.0, 0.1779], ["N", 0.1667, 0.3333, 0.1779], ["N", 0.3333, 0.6667, 0.1779], ["N", 0.3333, 0.1667, 0.1779], ["N", 0.5, 0.5, 0.1779], ["N", 0.6667, 0.8333, 0.1779], ["N", 0.5, 0.0, 0.1779], ["N", 0.6667, 0.3333, 0.1779], ["N", 0.8333, 0.6667, 0.1779], ["N", 0.8333, 0.1667, 0.1779], ["Ga", 0.0, 0.5, 0.2192], ["Ga", 0.1667, 0.8333, 0.2192], ["Ga", 0.0, 0.0, 0.2192], ["Ga", 0.1667, 0.3333, 0.2192], ["Ga", 0.3333, 0.6667, 0.2192], ["Ga", 0.3333, 0.1667, 0.2192], ["Ga", 0.5, 0.5, 0.2192], ["Ga", 0.6667, 0.8333, 0.2192], ["Ga", 0.5, 0.0, 0.2192], ["Ga", 0.6667, 0.3333, 0.2192], ["Ga", 0.8333, 0.6667, 0.2192], ["Ga", 0.8333, 0.1667, 0.2192], ["N", 0.1667, 0.6667, 0.2327], ["N", 0.3333, 1.0, 0.2327], ["N", 0.1667, 0.1667, 0.2327], ["N", 0.3333, 0.5, 0.2327], ["N", 0.5, 0.8333, 0.2327], ["N", 0.5, 0.3333, 0.2327], ["N", 0.6667, 0.6667, 0.2327], ["N", 0.8333, 1.0, 0.2327], ["N", 0.6667, 0.1667, 0.2327], ["N", 0.8333, 0.5, 0.2327], ["N", 0.0, 0.8333, 0.2327], ["N", 1.0, 0.3333, 0.2327], ["H", 0.3333, 1.0, 0.2542], ["H", 0.1667, 0.1667, 0.2542], ["H", 0.3333, 0.5, 0.2542], ["H", 0.5, 0.8333, 0.2542], ["H", 0.6667, 0.6667, 0.2542], ["H", 0.6667, 0.1667, 0.2542], ["H", 0.8333, 0.5, 0.2542], ["H", 0.0, 0.8333, 0.2542], ["H", 1.0, 0.3333, 0.2542], ["O", 0.4172, 0.7157, 0.7555], ["O", 0.1652, 0.8065, 0.6282], ["Sc", 0.589, 0.4957, 0.8362], ["O", 0.0187, 0.2727, 0.7354], ["O", 0.6729, 0.5469, 0.7987], ["Sc", 0.2955, 0.8056, 0.7545], ["P", 0.0274, 0.5724, 0.7928], ["O", 0.6078, 0.7434, 0.8777], ["O", 0.1825, 0.6658, 0.7242], ["O", 0.2975, 0.0923, 0.9024], ["Sc", 0.6904, 0.4164, 0.8864], ["O", 0.2666, 0.9605, 0.7702], ["O", 0.065, 0.0086, 0.8011], ["O", 0.0456, 0.6225, 0.8852], ["Sc", 0.8405, 0.7974, 0.6604], ["Sc", 0.049, 0.6552, 0.9346], ["P", 0.9258, 0.9379, 0.7277], ["P", 0.2059, 0.1131, 0.6574], ["O", 0.8607, 0.9852, 0.9194], ["O", 0.1805, 0.4941, 0.688], ["O", 0.671, 0.4117, 0.6302], ["O", 0.7159, 0.8778, 0.961], ["O", 0.1657, 0.3459, 0.8246], ["O", 0.286, 0.6464, 0.8771], ["O", 0.8924, 0.8167, 0.747], ["O", 0.6106, 0.3221, 0.8415], ["P", 0.0105, 0.2049, 0.6466], ["O", 0.329, 0.2218, 0.7637], ["Sc", 0.968, 0.6976, 0.8501], ["O", 0.674, 0.6126, 0.6578], ["O", 0.9918, 0.4469, 0.8112], ["O", 0.4146, 0.5431, 0.837], ["Sc", 0.8216, 0.636, 0.7713], ["O", 0.7089, 0.4784, 0.7448], ["P", 0.4877, 0.8251, 0.6416], ["O", 0.8632, 0.8309, 0.6181], ["O", 0.2005, 0.0962, 0.843], ["O", 0.0174, 0.5227, 0.962], ["O", 0.4794, 0.9527, 0.6291], ["O", 0.4385, 0.0904, 0.8237], ["O", 0.1799, 0.6674, 0.7862], ["P", 0.3142, 0.4314, 0.8156], ["O", 0.2151, 0.8252, 0.8596], ["Sc", 0.4338, 0.5775, 0.8821], ["P", 0.5873, 0.4643, 0.6474], ["P", 0.2068, 0.7213, 0.8828], ["O", 0.8697, 0.887, 0.6977], ["O", 0.3364, 0.9379, 0.7188], ["O", 0.4768, 0.6881, 0.9246], ["O", 0.9152, 0.1639, 0.782], ["Sc", 0.3167, 0.9859, 0.9382], ["O", 0.7746, 0.5779, 0.86], ["O", 0.3304, 0.4352, 0.9262], ["O", 0.4931, 0.4173, 0.88], ["Sc", 0.2773, 0.0724, 0.736], ["O", 0.4604, 0.2403, 0.7181], ["O", 0.4687, 0.4573, 0.6292], ["O", 0.1315, 0.3269, 0.6307], ["O", 0.2966, 0.466, 0.7352], ["P", 0.862, 0.0036, 0.9509], ["O", 0.5026, 0.5614, 0.966], ["O", 0.5269, 0.5652, 0.7579], ["O", 0.8721, 0.1412, 0.9616], ["O", 0.8094, 0.633, 0.9622], ["P", 0.0644, 0.6795, 0.6461], ["Sc", 0.3457, 0.9265, 0.6798], ["P", 0.3926, 0.5684, 0.7575], ["Sc", 0.3304, 0.0407, 0.864], ["O", 0.9717, 0.8755, 0.8475], ["O", 0.5082, 0.0488, 0.8752], ["O", 0.7015, 0.3679, 0.9632], ["O", 0.4674, 0.8301, 0.6727], ["O", 0.7121, 0.1778, 0.8224], ["O", 0.2447, 0.7948, 0.9121], ["O", 0.7709, 0.1961, 0.7447], ["Sc", 0.282, 0.1061, 0.7984], ["O", 0.1576, 0.696, 0.6728], ["O", 0.3139, 0.5068, 0.7873], ["O", 0.5633, 0.2245, 0.9133], ["O", 0.7519, 0.2653, 0.8828], ["O", 0.9417, 0.6906, 0.6561], ["O", 0.4533, 0.9715, 0.9608], ["Sc", 0.5305, 0.3855, 0.7683], ["O", 0.9414, 0.529, 0.7649], ["O", 0.8409, 0.5184, 0.9209], ["O", 0.3939, 0.3499, 0.8104], ["O", 0.3005, 0.1524, 0.6313], ["P", 0.1167, 0.5771, 0.699], ["O", 0.8736, 0.1479, 0.6299], ["Sc", 0.9313, 0.2407, 0.8201], ["O", 0.0206, 0.5417, 0.6308], ["P", 0.5951, 0.2114, 0.8191], ["O", 0.0809, 0.0479, 0.7263], ["O", 0.1827, 0.9796, 0.6708], ["O", 0.2437, 0.2303, 0.6779], ["P", 0.0436, 0.019, 0.8327], ["O", 0.6079, 0.4705, 0.9285], ["O", 0.2944, 0.5902, 0.9623], ["P", 0.7364, 0.4953, 0.9448], ["Sc", 0.815, 0.3917, 0.7313], ["O", 0.5226, 0.3721, 0.6737], ["O", 0.9617, 0.0929, 0.8394], ["O", 0.9957, 0.2244, 0.6769], ["P", 0.5426, 0.2572, 0.6915], ["O", 0.051, 0.0779, 0.6437], ["O", 0.9602, 0.499, 0.7005], ["O", 0.9832, 0.9906, 0.9636], ["O", 0.3441, 0.1728, 0.9578], ["P", 0.6225, 0.1433, 0.8962], ["Sc", 0.4071, 0.2865, 0.9181], ["P", 0.8879, 0.1662, 0.7508], ["O", 0.145, 0.8313, 0.9598], ["P", 0.399, 0.5662, 0.945], ["O", 0.6295, 0.8382, 0.6326], ["Sc", 0.6519, 0.8648, 0.9093], ["Sc", 0.1674, 0.3248, 0.7072], ["O", 0.8436, 0.014, 0.7386], ["O", 0.3678, 0.6884, 0.6287], ["O", 0.9694, 0.6612, 0.8075], ["O", 0.6956, 0.3154, 0.6958], ["O", 0.6504, 0.0454, 0.9138], ["O", 0.4795, 0.1288, 0.6728], ["O", 0.5915, 0.2628, 0.7893]]}, "definitions": "The barrier for holes is the channel's valence edge less the insulator's, and that for electrons is the insulator's conduction edge less the channel's. By our own rule, the glass's valence edge passes over one filled level for every 20 anions, which in oxides usually puts it 0.2 to 0.7 eV under the highest, and with nitrogen can put it further. Its conduction edge passes over up to as many empty levels that are spread over fewer than ten atoms.", "run_times": ["r²SCAN and HSE06 on the channel's crystal (4 atoms): 11 s on 16 vCPUs (Intel Xeon).", "melt, quench and vibrations of the glass with PET-MAD, 6 runs (108 atoms): 1,776 to 3,409 s each on 4 vCPUs (AMD EPYC).", "r²SCAN relaxation of the glass in the DFT code, 6 runs (108 atoms): 344 to 529 s each on 16 vCPUs (AMD EPYC, Intel Xeon).", "levels of the glass in the DFT code, once with HSE06 and twice with dielectric-dependent PBE0, 6 runs (108 atoms): 253 to 721 s each on 16 vCPUs (AMD EPYC, Intel Xeon).", "melt and quench of the insulator on the channel with PET-MAD, 10 runs (291 atoms): 1,222 to 1,994 s each on 16 vCPUs (AMD EPYC).", "r²SCAN relaxation of the stack in the DFT code, 10 runs (381 atoms): 354 to 1,267 s each on 16 vCPUs (AMD EPYC, Intel Xeon)."]}